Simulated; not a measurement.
{"formula": "Ti3CrAl2", "space_group": "Cmmm", "property": "electric field gradients and quadrupole couplings", "method": {"name": "r²SCAN", "program": "dft", "known_error": "In our tests on 74 crystals, 83 quadrupole couplings of various elements lay typically 10% from the measured ones, and within 25% four times in five, though small ones can be far off."}, "notes": ["The gradients are for atoms at rest. Vzz is the tensor's principal value of largest size. A coupling is the size of eQVzz/h, for the isotope's tabulated quadrupole moment Q (Stone, IAEA, INDC(NDS)-0833, 2021). A site's number counts its element's sites in the structure's order.", "The remaining notes are on the crystal's structure and ground state.", "r²SCAN puts the magnetic metals Cr, Fe and Co too low in energy beside many of their compounds, so one that has been made can seem unstable, most of all where that element is among its competing phases."], "caution": "Some of these results are doubtful; see the notes after them.", "structure": {"cell": {"a": 4.425, "b": 13.249, "c": 6.229}, "sites": [["Ti", "4k", 0, 0, 0.2414], ["Ti", "8n", 0, 0.3268, 0.2308], ["Cr", "4i", 0, 0.1615, 0], ["Al", "2b", 0.5, 0, 0], ["Al", "2c", 0.5, 0, 0.5], ["Al", "4j", 0, 0.1634, 0.5]], "relaxed_in": "r²SCAN", "starting_structure": "a calculated one from the Alexandria database"}, "values": {"sites": {"Ti1": {"Vzz_1e21_V_per_m2": 3.03, "asymmetry": 0.36, "isotope": "49Ti", "quadrupole_coupling_size_MHz": 18.1, "highest_NQR_line_MHz": 3.82}, "Ti2": {"Vzz_1e21_V_per_m2": -1.8, "asymmetry": 0.49, "isotope": "49Ti", "quadrupole_coupling_size_MHz": 10.7, "highest_NQR_line_MHz": 2.24}, "Cr": {"Vzz_1e21_V_per_m2": 1.28, "asymmetry": 0.57, "isotope": "53Cr", "quadrupole_coupling_size_MHz": 4.63, "highest_NQR_line_MHz": 2.44}, "Al1": {"Vzz_1e21_V_per_m2": 1.49, "asymmetry": 0.0, "Vzz_axis": "along c", "isotope": "27Al", "quadrupole_coupling_size_MHz": 5.29, "highest_NQR_line_MHz": 1.59}, "Al2": {"Vzz_1e21_V_per_m2": -0.67, "asymmetry": 0.57, "Vzz_axis": "along a", "isotope": "27Al", "quadrupole_coupling_size_MHz": 2.36, "highest_NQR_line_MHz": 0.67}, "Al3": {"Vzz_1e21_V_per_m2": -1.02, "asymmetry": 0.69, "Vzz_axis": "along c", "isotope": "27Al", "quadrupole_coupling_size_MHz": 3.63, "highest_NQR_line_MHz": 1.01}}}, "ground_state": {"method": "r²SCAN", "program": "dft", "energy_above_hull_meV_per_atom": 45, "magnetic_order": "none"}, "notes_on_the_results": {"notes": ["By Löwdin's projections, Al1's p orbital along the axis of Vzz holds 0.79 electrons, and the two across it 0.92 each on average; Al2's p orbital along the axis of Vzz holds 0.87 electrons, and the two across it 0.85 each on average; Al3's p orbital along the axis of Vzz holds 0.96 electrons, and the two across it 0.84 each on average. These counts move charge from anions to cations, so they compare only between sites with like neighbours, and to about 0.03 electron. In our tests an imbalance of under 0.2 electron followed the gradient poorly.", "At Ti1, Ti2 and Cr, a coarser mesh of k-points may change the gradient by up to a quarter, or by 0.04 × 10²¹ V/m² where it is small."]}, "run_times": {"this_property": ["r²SCAN single point with electric field gradients (12 atoms, 1,050 k-points): 17 s on 16 vCPUs (AMD EPYC).", "r²SCAN single point with electric field gradients (12 atoms, 480 k-points): 25 s on 4 vCPUs (AMD EPYC).", "r²SCAN single point (12 atoms, 480 k-points): 36 s on 4 vCPUs (AMD EPYC).", "Together these used 8.6 vCPU-minutes."]}}